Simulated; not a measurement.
{"formula": "BaCdSbF", "space_group": "P4/nmm", "property": "lattice thermal conductivity", "of": {"temperature_K": 300}, "method": {"name": "the phonons' Boltzmann equation with three-phonon, four-phonon and isotope scattering, and wave-like tunnelling between branches, on forces from r²SCAN+rVV10", "program": "The DFT code, phono3py 4.13 and FourPhonon 1.3, with our own scripts for the force constants", "known_error": "In our test of r²SCAN near 300 K on 44 crystals that are bonded in three dimensions, it lay typically 13% above single crystals' measured values and 50% above polycrystals', and one in ten was off by a factor of 2."}, "notes": ["The conductivity is a mean over directions, for the perfect lattice as it is at 0 K, whether or not that survives to this temperature.", "The force constants were fitted to the forces in 90 randomly displaced supercells, with Born charges found by perturbation theory with r²SCAN.", "The strongest bonds set the cubic forces' share, which says little of a loosely held atom.", "The carriers' medians are weighted by the heat that each mode carries, and that of the free path needn't be the product of the other two. These medians follow whichever modes still carry the heat, so more scattering can raise them.", "Branches are counted from the lowest at each wavevector.", "The phonons' mesh has 1,183 wavevectors, and a listed mode's share of the heat is that of all its equivalent wavevectors together. The modes nearest Γ also stand for the longer waves that the mesh misses, so their shares, and those of the lowest frequencies, depend on the mesh.", "Tunnelling between branches is in the conductivity, and is left out of the shares of the heat and of the medians.", "Wavevectors q are in the reciprocal axes of the conventional cell.", "The values leave out spin–orbit coupling.", "The remaining notes are on the crystal's structure and ground state.", "Without spin–orbit coupling, a narrow gap in r²SCAN+rVV10 of a compound of Sb, Te, Hg or Tl can be too wide as well as too narrow.", "With spin–orbit coupling a gap in r²SCAN+rVV10 is usually too narrow, so it needn't be nearer the real one than the gap without."], "caution": "Some of these results are doubtful; see the notes after them.", "structure": {"origin_choice": 2, "cell": {"a": 4.595, "c": 9.659}, "sites": [["Ba", "2c", 0.25, 0.25, 0.3601], ["Cd", "2a", 0.75, 0.25, 0], ["Sb", "2c", 0.25, 0.25, 0.8126], ["F", "2b", 0.75, 0.25, 0.5]], "relaxed_in": "r²SCAN+rVV10", "starting_structure": "a measured one from the Crystallography Open Database"}, "values": {"conductivity_W_per_m_K": 2.5, "conductivity_by_axis_W_per_m_K": {"a": 2.9, "b": 2.9, "c": 1.8}, "isotopically_pure_conductivity_W_per_m_K": 2.5, "conductivity_in_100_nm_grains_W_per_m_K": 1.7, "conductivity_by_axis_within_one_100_nm_grain_W_per_m_K": {"a": 1.9, "b": 1.9, "c": 1.1}, "frequency_below_which_heat_is_carried_in_100_nm_grains_cm-1": {"50%": 44, "90%": 110}, "percent_of_heat_by_the_lowest_three_branches_in_100_nm_grains": 62, "lattice_thermal_diffusivity_mm2_per_s": 1.6, "isochoric_heat_capacity_MJ_per_m3_K": 1.57, "heat_carriers": {"median_free_path_nm": 32, "median_speed_km_per_s": 1.8, "median_lifetime_ps": 16, "percent_of_heat_capacity_that_carries_half_the_heat": 1.1}, "frequency_below_which_heat_is_carried_cm-1": {"50%": 32, "90%": 77}, "percent_of_heat_by_frequency_cm-1": {"0 to 20": 19, "20 to 40": 41, "40 to 60": 22, "60 to 80": 9, "80 to 100": 2, "100 to 120": 2, "120 to 140": 1, "over 140": 4}, "percent_of_heat_by_branch": {"1": 23, "2": 20, "3": 31, "4": 5, "5": 6, "6": 3, "7 to 24": 12}, "modes_that_carry_the_most_heat": [{"branch": 3, "at": "q = (1/13, 0, 0)", "equivalent_wavevectors": 4, "frequency_cm-1": 22, "speed_km_per_s": 3.8, "lifetime_ps": 99, "percent_of_heat": 7.9}, {"branch": 3, "at": "q = (1/13, 0, 1/7)", "equivalent_wavevectors": 8, "frequency_cm-1": 27, "speed_km_per_s": 3.6, "lifetime_ps": 32, "percent_of_heat": 3.8}, {"branch": 3, "at": "q = (0, 0, 1/7)", "equivalent_wavevectors": 2, "frequency_cm-1": 13, "speed_km_per_s": 2.7, "lifetime_ps": 190, "percent_of_heat": 3.2}, {"branch": 1, "at": "q = (1/13, 0, 1/7)", "equivalent_wavevectors": 8, "frequency_cm-1": 12, "speed_km_per_s": 1.6, "lifetime_ps": 130, "percent_of_heat": 3.1}, {"branch": 2, "at": "q = (1/13, 1/13, 0)", "equivalent_wavevectors": 4, "frequency_cm-1": 19, "speed_km_per_s": 2.2, "lifetime_ps": 110, "percent_of_heat": 2.5}, {"branch": 3, "at": "q = (1/13, 1/13, 0)", "equivalent_wavevectors": 4, "frequency_cm-1": 27, "speed_km_per_s": 3.4, "lifetime_ps": 42, "percent_of_heat": 2.2}, {"branch": 1, "at": "q = (1/13, 0, 0)", "equivalent_wavevectors": 4, "frequency_cm-1": 10, "speed_km_per_s": 1.7, "lifetime_ps": 110, "percent_of_heat": 1.8}, {"branch": 3, "at": "q = (1/13, 1/13, 1/7)", "equivalent_wavevectors": 8, "frequency_cm-1": 32, "speed_km_per_s": 3.3, "lifetime_ps": 20, "percent_of_heat": 1.7}], "heat_capacity_weighted_anharmonic_linewidth_percent_of_frequency": 2.8, "cubic_forces_at_classical_thermal_displacements_percent_of_harmonic": 23, "four_phonon_percent_of_heat_carrying_phonons_scattering": 9, "tunnelling_percent_of_conductivity": 4}, "ground_state": {"method": "r²SCAN+rVV10", "program": "dft", "energy_above_hull_meV_per_atom": 0, "magnetic_order": "none"}, "notes_on_the_results": {"notes": ["The conductivity would be 10% higher without four-phonon scattering, and 1% lower in the relaxation-time approximation.", "Our own correction for the longest sound waves, which phono3py's mesh samples poorly, gives 12% of the conductivity.", "The grains' walls are taken to scatter every phonon. The conductivity in grains includes 0.10 W/(m K) of tunnelling, which was calculated again with the walls' scattering added to the modes' widths. The values by axis within one grain include tunnelling.", "Tunnelling isn't calculated again for the mean values without four-phonon scattering and with one isotope of each element, but is held at 0.10 W/(m K).", "By the fitted force constants, the lowest optical mode at Γ is 49 cm⁻¹, moving the atoms mostly perpendicular to c, with 59% of its kinetic energy on Sb and 32% on Cd; and the lowest mode of the waves that double the cell, at Z, is 27 cm⁻¹, moving the atoms mostly perpendicular to c, with 50% of its kinetic energy on Ba, 34% on Sb and 10% on Cd. Under 40 cm⁻¹ the fit can be off by tens of cm⁻¹, and can hide a weak instability. A mode can be low because its atoms are heavy, so these shares needn't show which atom is held most loosely.", "A separate calculation of its harmonic spectrum, by frozen waves, found no imaginary mode at its own wavevectors."]}, "run_times": {"this_property": ["Drawing of randomly displaced supercells: 1 s on 4 vCPUs (Intel Xeon).", "r²SCAN+rVV10 single point, 80 runs: from 8 s (32 atoms, 2×2×2 k-mesh) to 41 s (40 atoms, 3×3×3 k-mesh) on 16 vCPUs (AMD EPYC), summing to 19 min.", "r²SCAN+rVV10 single point, 14 runs (24 atoms, 12 k-points): 22 to 31 s each on 4 vCPUs (AMD EPYC), summing to 6.3 min.", "r²SCAN DFPT permittivity and Born charges with their ground state (8 atoms, 192 k-points, further k-points of its own for the field's response): 63 s on 4 vCPUs (Intel Xeon 6975P-C).", "phono3py and FourPhonon, phonon Boltzmann transport with three-phonon scattering and randomly sampled four-phonon processes, after a fit of force constants to given forces (8 atoms, 1,183 three-phonon q-points): 2.0 min on 16 vCPUs (AMD EPYC).", "Together these used 6.0 vCPU-hours."]}}